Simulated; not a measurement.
{"formula": "Sr2Co(SeO3)2Cl2", "space_group": "P2_1/c", "property": "refractive index and optical absorption", "method": {"name": "r²SCAN+U by independent particles, moved to HSE06's gap, without excitons, local fields, phonons or spin–orbit coupling", "program": "dft", "known_error": "We have no test on magnets, and in our tests on 54 other crystals with direct gaps over 1.2 eV, it missed the refractive index measured below the gap by 3% on average."}, "notes": ["In a magnet one shift for all transitions is crude, and those within an ion's own shell, which colour many such crystals, are missing.", "The onsets share the error of HSE06's gap. In our tests on 44 magnetic insulators of 3d metals, HSE06 missed the measured gap, mostly an edge of absorption, by 0.7 eV on average, and was usually too wide.", "The remaining notes are on the crystal's structure and ground state.", "In our tests on oxides, the gap in r²SCAN with a U missed measured ones by 0.5 eV on average, and was about as often too wide as too narrow.", "r²SCAN+U can choose the wrong magnetic order, or give one to a crystal that really has none."], "caution": "Some of these results are doubtful; see the notes after them.", "structure": {"cell": {"a": 5.371, "b": 6.45, "c": 13.211, "beta": 111.27}, "sites": [["Sr", "4e", 0.2817, 0.201, 0.7666], ["Co", "2a", 0, 0, 0], ["Se", "4e", 0.42, 0.7383, 0.9252], ["Cl", "4e", 0.064, 0.6709, 0.107], ["O", "4e", 0.1261, 0.6235, 0.3794], ["O", "4e", 0.3795, 0.573, 0.8227], ["O", "4e", 0.3838, 0.0785, 0.106]], "relaxed_in": "r²SCAN+U (U = 2.3 eV on Co)", "starting_structure": "a calculated one from the Materials Project"}, "values": {"refractive_index_at_long_wavelengths": 1.83, "electronic_permittivity": 3.37, "refractive_index_at_589_nm": 1.86, "refractive_index_at_589_nm_by_polarisation": {"perpendicular to the ab plane": 1.81, "along a": 1.89, "along b": 1.89}, "birefringence_at_long_wavelengths": 0.08, "birefringence_at_589_nm": 0.085, "abbe_number": 42, "onset_of_direct_absorption_at_1_per_μm_eV": 5.1, "onset_above_band_gap_eV": 0.29, "onset_of_direct_absorption_at_10_per_μm_eV": 5.98, "direct_absorption_at_589_nm_per_μm": 0, "efficiency_of_an_ideal_solar_cell_0.5_μm_thick_by_direct_absorption_percent": 0.0}, "ground_state": {"method": "r²SCAN+U", "program": "dft", "energy_above_hull_meV_per_atom": 0, "magnetic_order": "antiferromagnetic"}, "notes_on_the_results": {"notes": ["Every transition is moved up by 1.13 eV, which makes the least direct gap 4.81 eV, as in HSE06. That is also its band gap, to within 0.02 eV.", "The transition across r²SCAN+U's least direct gap is forbidden or nearly so: its Kane energy 2|p|²/m is under 0.01 eV. The first transition at that point whose mean Kane energy is 1 eV or more lies 1.53 eV higher.", "Some polarisation reaches 1 per μm at 5.09 eV, but from 5.42 to 5.67 eV none does, and only at 5.73 eV do they all. The first polarisation lies at 11° from a and the last at 7° from c, 65° apart. In between, the strongest absorption falls back to 0.51 per μm, at 5.52 eV.", "Up to 12 eV, the mean ε₂, smoothed, has peaks of 4.0 at 7.5 eV, 3.5 at 9.9 eV and 4.1 at 11.6 eV.", "A weaker band lies below the main absorption, and the onset at 1 per μm may be either's."]}, "run_times": {"this_property": ["HSE06 single point with band energies (52 atoms, 9 k-points, bands at 8 k-points, spin-polarised): 3.2 min on 32 vCPUs (AMD EPYC).", "r²SCAN+U single point with independent-particle optics, 2 runs (52 atoms, 48 k-points, spin-polarised): 4.0 min (1 k-point for the optics, 155 empty bands) and 2.3 h (233 empty bands) on 16 vCPUs (AMD EPYC).", "Together these used 40 vCPU-hours."]}}